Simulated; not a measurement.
{"property": "capture of carriers at a defect's level", "host": "crystalline InGaZnO₄, with Ga and Zn ordered in rows", "formula": "InGaZnO4", "space_group": "P2/m", "defect": "Al on a site of Ga next to an interstitial F", "symbol": "Al_Ga–F_i", "level": "(+1/0)", "series": ["Capture at the levels of Al_Ga–F_i in crystalline InGaZnO₄, with Ga and Zn ordered in rows", "Capture at the (+1/0) level of Al_Ga in crystalline InGaZnO₄, with Ga and Zn ordered in rows, alone and with a neighbouring defect", "Capture at the (+1/0) level of F_i in crystalline InGaZnO₄, with Ga and Zn ordered in rows, alone and with a neighbouring defect"], "method": "Every value is calculated by DFT, and not measured, in our plane-wave PAW DFT code. Each is under its method's name: the screened hybrid HSE06; DD-r²SCAN, which is r²SCAN with a share of 1/ε∞ = 0.247 of unscreened exact exchange; the middle-range hybrid HISS; or plain r²SCAN, whose gap is too narrow. The cell has 168 sites, on r²SCAN's lattice, with one mean-value k-point and smooth cutoffs centred on 510 eV (HSE06 and HISS) and 570 eV (DD-r²SCAN and r²SCAN). Each charge's start came from a search of many sites, shapes and spins in r²SCAN and HSE06, on an earlier build. HSE06 relaxed those starts. To find two states that a downhill path joins, one charge's structure is then given the other charge and relaxed. Each method relaxed both states at those spins, and followed each along the line through the minima, with closed shells kept unpolarised. Lower electronic states were searched for at both minima's structures, and not at the other points. The points take a looser SCF tolerance than the default, which moved a test's energy by under 0.2 meV. Where the carrier leaves its orbital on the defect, the difference of the two curves is extended as a straight line. Levels have Kumagai and Oba's correction (Phys. Rev. B 89, 195205), and count from that method's own band edges. The ions beyond the cell are added, as a second vibration that a point charge displaces, to the relaxation energies, Huang–Rhys factors, light, barriers and cross-sections. Cross-sections follow Alkauskas, Yan and Van de Walle (Phys. Rev. B 90, 075202), on each method's anharmonic curves. All take HSE06's electron–phonon coupling with the bands within 26 meV of the edge, uncorrected for the cell's charge, and a point charge's Sommerfeld factor at HSE06's harmonic mean mass. That analysis is by our own code. There is no spin–orbit coupling, dispersion term, vibrational entropy or narrowing of the gap by vibrations.", "lab_check": {"result": "This kind missed most of the marks that were set before it was compared with measurements. Only its levels passed. The figures are HSE06's, mostly for Si, Ge and GaN, and no gate oxide or silicon nitride was checked.", "levels": "Passed in HSE06 and DD-r²SCAN, and missed in the other two. 55 of 57 were found, and missed by 0.13 eV on average (10% of the gap), and by up to 0.67. DD-r²SCAN's missed by 0.13, HISS's by 0.18 and r²SCAN's by 0.28. Differences within a host missed by 0.14 eV, which is 90% of their mean size, though those over 0.2 eV had the right sign in 93% of pairs. The only three in oxides (Ga₂O₃ and ZnO) were all about 0.4 eV too shallow (34 to 71% of their depth). HSE06's gaps of GaN and AlN are 8% too narrow, and the other hybrids' 5 to 16% too wide. Oxides' gaps may be further off.", "relaxation_energies": "Missed. 20 were too large by 0.17 eV on average (53% of the measured mean), as an offset and not a factor, and the other hybrids' were larger still. In GaN about 0.07 eV of that comes from how the measured ones are defined. Changes within a host were good to 28%, and those over 0.1 eV had the right sign in 96% of pairs. Ten phonon energies were 37% too low, largely as they leave out the ions beyond the cell.", "light": "Missed. All 16 energies were too low, by 0.45 eV on average (17%; DD-r²SCAN's missed by 12% and HISS's by 11%) and by up to 1.3 in ZnO, though changes over 0.2 eV within a host all had the right sign. Ten widths in GaN were within 11% on average, but their order was unreliable.", "cross_sections": "Missed badly. 30 of 44 got a value. The 16 that release under three times their relaxation energy were off by a median factor of 10, and by up to 10⁵. The other 14 were off by a median factor of about 6,000, and by up to 10¹⁰ or more, nearly all too low, as were all 7 at attractive centres.", "barriers": "Missed. The cross-sections' own had a value for only 11, which missed by 0.02 eV on average, or as much as their size. Of the 16 classical barriers on the curves, 8 were under 0.1 eV, and the rest were 0.12 to 2.3 eV. So a high barrier or a small cross-section here doesn't show that the real capture is slow."}, "known_error": "A random sample, of 69 levels of 25 defects, was repeated in HSE06 in a cell about twice as large, at one k-point. In gaps over 2 eV the levels moved by 0.3% of the gap on average, the relaxation energies by 1.5% of their mean and the barriers by 5% of theirs. In narrower gaps those were 1.3%, 7% and 27%, the last mostly in a few cases. Cross-sections typically moved under twofold, but at worst by over 10⁵ (in Ge). By the later, fuller set of those repeats, about one in nine distances between the minima, and one in seven Huang–Rhys factors, moved by 10% or more. Searching 26 crossings in all coordinates changed their barriers by about 20% of their mean, and lowered 5 by over 0.1 eV. In a small cell, VASP's HSE06 repeated 172 sums of the two relaxation energies to 0.3% of their mean in the wider gaps, and to 0.5% in the narrower. In one more it ended in another electronic state, and was 55% higher. A barrier that rests on an extended curve is rough. Searching 61 defects again, with three times the random moves, found a lower state at 7 of their 183 stable charges (4%).", "definitions": "Q is the mass-weighted distance along the straight line from the higher charge's minimum (x = 0) to the lower's (x = 1). A charge's relaxation energy is its energy at the other's structure above its own minimum. Its phonon energy is from the cell's curvature along Q about that minimum, and its Huang–Rhys factor counts the phonons in its relaxation. A barrier on the curves is the least classical energy at which the two states meet, with the carrier at its band's edge. Tunnelling or a crossing off the line can make a real activation energy far lower, and a repulsive centre's field adds to it. Marcus's is (released − λ)²/4λ, for the mean relaxation energy λ, where the two are within twofold. A capture is inverted if it releases more than the final charge's relaxation energy. Light's energies are vertical ones, between the level and that band's edge. They're given where they lie in the gap and both charges keep the carrier on the defect, and don't show that it glows. A width is at half height, for a Gaussian. It takes one vibration along the line for all those in the cell, and so is narrower than they would give wherever soft and stiff ones both take part. A cross-section is for direct capture by many phonons alone, into one final structure, and is the coefficient over √(3kT/m), with the density-of-states mass. It leaves out capture through excited or hydrogen-like states, other vibrations, Auger capture and light, so a real one can be far larger. The carrier is taken to be in its band, though many oxides trap holes by themselves. A host's atom between the sites, with an empty site beside it, has sometimes just swung aside by about 1 Å, with its bonds whole. A small v is a vacancy.", "notes_with_values_in_HSE06_unless_they_name_another_method": ["Some of these results are doubtful; see the notes after them."], "band_gap_eV": {"HSE06": 3.02, "DD-r²SCAN": 4.08, "HISS": 4.04, "r²SCAN": 1.79}, "level_above_valence_band_eV": {"HSE06": 0.43, "DD-r²SCAN": 1.06, "HISS": 0.92, "r²SCAN": -0.22}, "distance_between_the_minima_u½Å": {"HSE06": 3.71, "DD-r²SCAN": 3.64, "HISS": 3.41, "r²SCAN": 3.71}, "longest_move_of_an_atom_Å": {"HSE06": 0.26, "DD-r²SCAN": 0.26, "HISS": 0.25, "r²SCAN": 0.31}, "part_of_each_relaxation_energy_from_ions_beyond_the_cell_eV": 0.26, "states": [{"charge": 1, "net_spin_μB": 2, "structure_in_HSE06": "One Al lies on a 5-fold site of Ga, with 1 F at 1.85 Å and 5 O at 1.85 to 2.00 Å. One F lies between the sites, with 1 Al at 1.85 Å, 2 Zn at 1.95 to 2.04 Å and 3 O at 2.25 to 2.43 Å. Those two atoms are 1.85 Å apart. Of the host's other atoms, these have drawn apart: Zn–O from 2.00 to 2.67 Å.", "relaxation_is_a_rough_one_from_an_extended_curve_in": "HSE06, HISS and r²SCAN", "relaxation_energy_eV": {"HSE06": 1.18, "DD-r²SCAN": 1.12, "HISS": 1.31, "r²SCAN": 0.31}, "phonon_energy_meV": {"HSE06": 23, "DD-r²SCAN": 26, "HISS": 28, "r²SCAN": 18}, "Huang_Rhys_factor": {"HSE06": 43.0, "DD-r²SCAN": 37.0, "HISS": 41.0, "r²SCAN": 6.3}}, {"charge": 0, "net_spin_μB": 1, "structure_in_HSE06": "One Al lies on a 5-fold site of Ga, with 1 F at 1.78 Å and 5 O at 1.83 to 2.07 Å. One F lies between the sites, with 1 Al at 1.78 Å, 2 Zn at 1.97 to 2.13 Å and 4 O at 2.19 to 2.53 Å. Those two atoms are 1.78 Å apart. Of the host's other atoms, these have drawn apart: Zn–O from 2.00 to 2.74 Å.", "relaxation_energy_eV": {"HSE06": 1.4, "DD-r²SCAN": 1.41, "HISS": 1.45, "r²SCAN": 0.49}, "phonon_energy_meV": {"HSE06": 28, "DD-r²SCAN": 28, "HISS": 31, "r²SCAN": 26}, "Huang_Rhys_factor": {"HSE06": 44.0, "DD-r²SCAN": 44.0, "HISS": 43.0, "r²SCAN": 12.0}}], "electron_capture": {"reaction": "Al_Ga–F_i(+1) + e⁻ → Al_Ga–F_i(0)", "centre": "attractive", "energy_released_eV": {"HSE06": 2.59, "DD-r²SCAN": 3.03, "HISS": 3.13, "r²SCAN": 2.01}, "barrier_rests_on_an_extended_curve_in": "HSE06, DD-r²SCAN and HISS", "barrier_on_the_curves_eV": {"HSE06": "0.2 to 0.4, by where the extension begins", "r²SCAN": "not found, as the level stops moving"}, "Marcus's_barrier_eV": {"HSE06": 0.33, "DD-r²SCAN": 0.62, "HISS": 0.55, "r²SCAN": 1.64}, "emitted_light_eV": {"HSE06": 1.18, "DD-r²SCAN": 1.62, "HISS": 1.68, "r²SCAN": 1.52}, "its_width_at_0_K_eV": {"DD-r²SCAN": 0.52, "HISS": 0.54}, "doubts_on_the_cross_section": "The coupling was taken at a minimum beyond the stretch over which the curves follow one orbital, so it may be another orbital's. An attractive centre often captures much faster through its hydrogen-like states.", "direct_multiphonon_cross_section_at_300_K_cm²": {"DD-r²SCAN": 4.6e-21, "HISS": 2.7e-21}, "its_range_among_the_hybrids_in_decades": 0.2, "in_HSE06": {"coupling_eV_per_u½Å": 0.014, "coupling_taken_at": "Al_Ga–F_i(+1)", "Sommerfeld_factor_at_300_K": 6.9}}, "hole_capture": {"reaction": "Al_Ga–F_i(0) + h⁺ → Al_Ga–F_i(+1)", "centre": "neutral", "energy_released_eV": {"HSE06": 0.43, "DD-r²SCAN": 1.06, "HISS": 0.92, "r²SCAN": -0.22}, "barrier_rests_on_an_extended_curve_in": "HSE06, DD-r²SCAN, HISS and r²SCAN", "barrier_on_the_curves_eV": {"DD-r²SCAN": 0.01, "HISS": 0.03}, "Marcus's_barrier_eV": {"HSE06": 0.14, "DD-r²SCAN": 0.01, "HISS": 0.04, "r²SCAN": 0.24}, "absorbed_light_that_frees_the_carrier_eV": {"HSE06": 1.84, "DD-r²SCAN": 2.46, "HISS": 2.37, "r²SCAN": 0.27}, "doubts_on_the_cross_section": "The coupling was taken at a minimum beyond the stretch over which the curves follow one orbital, so it may be another orbital's.", "direct_multiphonon_cross_section_at_300_K_cm²": {"HSE06": 1.1e-17, "DD-r²SCAN": 1.2e-15, "HISS": 3.8e-16}, "its_range_among_the_hybrids_in_decades": 2.0, "in_HSE06": {"coupling_eV_per_u½Å": 0.0061, "coupling_taken_at": "Al_Ga–F_i(+1)", "Sommerfeld_factor_at_300_K": 1.0, "coefficient_at_300_K_cm³_per_s": 9.1e-11, "cross_section_cm²": {"150 K": 1.2e-18, "450 K": 2.9e-17}, "its_activation_energy_near_300_K_eV": 0.07}}, "agreement_between_methods": {"the_level_lies": {"in the gap's lower half": "HSE06, DD-r²SCAN and HISS", "outside the gap": "r²SCAN"}, "the_lower_barrier_on_the_curves_is": {"the hole's": "DD-r²SCAN and HISS"}, "the_electron's_capture_is": {"inverted": "HSE06, DD-r²SCAN, HISS and r²SCAN"}, "the_hole's_capture_is": {"not inverted": "HSE06, DD-r²SCAN, HISS and r²SCAN"}, "range_of_λ_among_the_hybrids_as_percent_of_its_mean": 9}, "atoms_in_HSE06": {"orbital_that_takes_the_carrier": "By Löwdin's projections at x = 0.5 and one k-point, which can make like atoms differ, it has 49% on O10 (mostly p) and 30% on O6 (mostly p), and 11% on the half of the atoms that is furthest from the defect.", "bonds_and_near_distances_that_change_most_Å_from_+1_to_0": ["O6–Zn2 2.355 → 2.061", "O6–O10 2.29 → 2.55", "Ga1–O10 2.558 → 2.293", "Zn3–O4 2.356 → 2.202", "O6–Zn1 2.085 → 1.984", "Zn2–F1 2.039 → 2.129", "O9–Ga1 1.842 → 1.929"], "columns": "atom | place at x = 0, in Å from the defect's middle | move to x = 1, in Å | moments at x = 0 and 1, in μB | Bader charges likewise", "nearest_atoms": ["Al1 | 0.85 0.37 -0.01 | 0.04 0.02 0.00 | 0.01 0.01 | 2.59 2.59", "F1 | -0.85 -0.37 0.01 | 0.07 0.15 0.13 | 0.03 0.04 | -0.83 -0.84", "O1 | 2.41 1.34 -0.23 | 0.02 0.01 0.00 | 0.00 0.00 | -1.46 -1.46", "O2 | 1.16 -1.46 -0.16 | -0.02 0.00 -0.01 | 0.00 0.00 | -1.45 -1.45", "O3 | 0.83 0.50 1.89 | 0.06 0.02 0.02 | 0.02 0.01 | -1.42 -1.42", "Zn1 | -2.67 0.33 0.08 | 0.00 -0.02 0.03 | 0.01 0.00 | 1.40 1.39", "O4 | -0.48 1.84 -0.22 | 0.00 0.05 -0.14 | 0.70 0.66 | -0.94 -0.95", "O5 | 0.84 0.46 -2.01 | 0.03 -0.01 -0.01 | 0.01 0.01 | -1.40 -1.40", "Zn2 | -0.67 -2.40 0.07 | -0.09 0.05 0.01 | 0.01 0.00 | 1.40 1.40", "O6 | -2.85 -1.67 -0.48 | 0.19 0.04 0.17 | 0.35 0.00 | -1.13 -1.33", "O7 | -2.46 0.47 2.04 | 0.00 0.03 0.03 | 0.01 0.00 | -1.30 -1.30", "Zn3 | -0.81 1.42 -2.52 | -0.01 -0.04 0.04 | 0.01 0.01 | 1.36 1.37", "O8 | -0.73 3.35 -2.09 | 0.01 0.02 -0.07 | 0.16 0.21 | -1.25 -1.23", "Ga1 | -4.29 -2.52 0.23 | 0.08 0.04 -0.17 | 0.00 0.00 | 1.97 1.98", "O9 | -4.15 -2.43 2.07 | 0.00 0.00 -0.08 | 0.00 0.00 | -1.34 -1.34", "O10 | -4.04 -2.36 -2.31 | -0.11 -0.06 0.08 | 0.55 0.00 | -0.99 -1.34", "O11 | -4.17 -4.30 -4.47 | 0.00 -0.04 -0.03 | 0.02 0.00 | -1.30 -1.31", "O12 | -5.81 -1.48 -4.50 | -0.03 0.01 -0.03 | 0.02 0.00 | -1.30 -1.31"]}, "curves_in_HSE06": {"columns": "x | Q in u½Å | the cell's energy in eV above its own minimum, of Al_Ga–F_i(+1) | of Al_Ga–F_i(0). Brackets mark a point that the curve leaves out, as one charge's electrons are changing their state there or before it, and a dash one that wasn't obtained.", "points": ["-1.60 | -5.95 | 2.606 | –", "-1.19 | -4.43 | 1.410 | –", "-0.80 | -2.95 | 0.610 | –", "-0.40 | -1.49 | 0.151 | (1.364)", "0.00 | 0.00 | 0.000 | (1.141)", "0.25 | 0.93 | 0.056 | 0.682", "0.50 | 1.85 | 0.214 | 0.312", "0.75 | 2.78 | (0.447) | 0.080", "1.00 | 3.71 | (0.556) | 0.000", "1.33 | 4.94 | (0.709) | 0.154", "1.65 | 6.13 | (1.163) | 0.620", "1.96 | 7.27 | (1.952) | 1.425", "2.27 | 8.40 | (3.140) | 2.632"]}, "host_crystal": {"primitive_cell_Å": ["6.6346 0.0248 0.0275", "-1.6479 2.8543 0.0000", "1.6985 0.9806 8.6074"], "supercell_matrix": [[-2, -3, 1], [0, 3, -1], [-1, -3, -1]], "nearest_image_Å": 13.2, "means_over_directions_in_r²SCAN": {"optical_permittivity": 4.05, "static_permittivity": 11.9, "mean_longitudinal_optical_phonon_meV": 70}, "masses_of_one_band_and_valley_in_HSE06": {"electron": {"density_of_states": 0.25, "harmonic_mean": 0.25}, "hole": {"density_of_states": 2.1, "harmonic_mean": 1.7}}}, "notes_on_the_results": {"notes_with_values_in_HSE06_unless_they_name_another_method": ["The search for starts, in HSE06 or r²SCAN, met a state well under its own lowest Al_Ga–F_i(+1), at this charge or another, in which the host had rearranged further or another defect had formed. That state wasn't taken as a start.", "In HSE06 the range of the electron's barrier includes an extension from a point at which two orbitals seem to mix, which tends to be too high.", "In HSE06 and DD-r²SCAN the carrier changes its orbital on the defect between the minima. The curves keep to one orbital, so barriers beyond that change are less sure.", "In r²SCAN an atom ended over 0.25 Å from its start, so the values are for another structure than HSE06's.", "In r²SCAN the level lies outside the gap, so one of the two charges would give up its carrier to a band.", "In r²SCAN the level stops moving along the line before it reaches the conduction band. An excited state, which an extended curve may follow, or other motions could still take it there, so this doesn't show that electrons are captured slowly.", "In r²SCAN the carrier moves to other atoms on the way to the conduction band, and the curves follow it. Its first orbital might still reach the band."]}, "run_times": ["HSE06 relaxation and search for lower electronic states in our DFT code, 3 runs (169 atoms): 29 to 51 s each on one H100.", "HSE06 in our DFT code: both charges' relaxations, the points of both curves, and the searches for lower electronic states (169 atoms): 317 s on one H100.", "HSE06 relaxation of the perfect supercell, and band edges in the primitive cell, in our DFT code (168 atoms): 20 s on one H200.", "HSE06 electron–phonon couplings with the band edges in our DFT code (169 atoms): 120 s on one H100.", "DD-r²SCAN in our DFT code: both charges' relaxations, the points of both curves, and the searches for lower electronic states (169 atoms): 562 s on one H100.", "DD-r²SCAN relaxation of the perfect supercell, and band edges in the primitive cell, in our DFT code (168 atoms): 20 s on one H200.", "HISS in our DFT code: both charges' relaxations, the points of both curves, and the searches for lower electronic states (169 atoms): 456 s on one H100.", "HISS relaxation of the perfect supercell, and band edges in the primitive cell, in our DFT code (168 atoms): 41 s on one H200.", "r²SCAN in our DFT code: both charges' relaxations, the points of both curves, and the searches for lower electronic states (169 atoms): 1,868 s on 32 vCPUs (AMD EPYC 9755).", "r²SCAN relaxation of the perfect supercell, and band edges in the primitive cell, in our DFT code (168 atoms): 36 s on 32 vCPUs (AMD EPYC)."]}